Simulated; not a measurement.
{"formula": "YF3", "space_group": "Pnma", "property": "point defect", "of": {"defect": "La on Y's site"}, "method": {"name": "r²SCAN supercell at one k-point, searched from several starting structures in PBEsol, corrected for its size, and set against HSE06's band edges, with the energies of the states that are stable or nearly so from a larger supercell of 192 atoms", "program": "VASP 6.6.1, with our DFT code for the band edges and the permittivity, and pydefect 0.10.1 for the correction", "known_error": "This sort of defect wasn't checked systematically, but donors' levels deeper than 0.1 eV were 0.4 eV from measured ones on average, and anion vacancies' 0.6 eV; formation energies were 0.5 eV off for Schottky and Frenkel pairs, nearly all in halides, and a like calculation of neutral oxygen vacancies was 0.8 eV off; those tests had no larger supercell."}, "notes": ["Charges from +2 to −2 were calculated, in a supercell of 96 atoms whose images lie 10.3 Å apart. There, at one mean-value k-point, away from Γ, VASP relaxed 33 defect structures with PBEsol, and then, with r²SCAN, the best at each charge that the defect held. A relaxation stops, often at its first step in the second functional, once it is predicted to gain under 4 meV more in the first or 8 meV in the second, and that gain is counted. One that runs out of steps may have up to 50 meV left. The size correction (after Kumagai and Oba) uses a static permittivity of 9.2 to 14.1 by axis.", "The remaining notes are on the crystal's structure and ground state.", "The gap of a halide in r²SCAN is typically 25 to 35% too narrow, by our tests."], "caution": "Some of these results are doubtful; see the notes after them.", "values": {"host_band_gap_eV": 10.26, "stable_charges": [0, -1], "transition_levels": [{"charges": "0/-1", "above_valence_band_eV": 9.63, "below_conduction_band_eV": 0.63}], "formation_energy_with_fermi_level_at_valence_band_top_eV": {"0": 0.31, "-1": 9.94}, "formation_energy_with_fermi_level_in_mid_gap_eV": 0.31, "growth_for_these_energies": {"favours_the_defect": "most", "chemical_potentials_from_elements_at_0_K_eV": {"La": -0.09, "Y": 0.0}, "in_equilibrium_with": ["solid LaF₃ from the Materials Project"]}, "unpaired_electrons": {"0": 0, "-1": 1}}, "structure": {"cell": {"a": 6.378, "b": 6.862, "c": 4.375}, "sites": [["Y", "4c", 0.1311, 0.25, 0.0621], ["F", "4c", 0.4775, 0.25, 0.912], ["F", "8d", 0.1653, 0.5632, 0.8798]], "relaxed_in": "r²SCAN", "starting_structure": "a measured one from the Crystallography Open Database"}, "ground_state": {"method": "r²SCAN", "program": "our DFT code", "energy_above_hull_meV_per_atom": 0, "magnetic_order": "none"}, "notes_on_the_results": {"notes": ["Aligned by the mean electrostatic potential, HSE06's valence-band top lies 1.10 eV below r²SCAN's, and its conduction-band bottom 0.48 eV above r²SCAN's, whose gap is 8.68 eV with the supercell's settings. Unless it is said below, a deep level stays put while those edges move, so its depth changes by that edge's shift.", "With r²SCAN, VASP also relaxed the states that are stable or nearly so in a larger supercell, of 192 atoms whose images lie 13.7 Å apart, and corrected them likewise. That changed their energies by +0.02 eV at +1 with the hole trapped, −0.01 eV at 0 and −0.04 eV at −1. The results include those changes, while the structures, the relaxation that follows a capture and any other state's energy are the first cell's. Counting from the valence-band top, the first cell alone gave (+1/0) at 1.55 eV; (0/−1) at 9.65 eV. Not all of that is settled.", "At a charge of 0, it has 9 F at 2.38 to 2.57 Å, where Y had 9 F at 2.29 to 2.50 Å. At a charge of −1, with one unpaired electron and 86% of the atoms' spin on one Y and one La, it has 9 F at 2.44 to 2.57 Å, where Y had 9 F at 2.29 to 2.50 Å. At a charge of +1 the defect has the localised hole. It is shared by two F, which close from 2.57 to 1.96 Å and hold 51% and 42% of its orbital.", "The following capture's numbers are only for information, and aren't settled, since the energy of one of its two charges isn't. At a charge of +1 the defect can capture an electron from the conduction-band bottom, which frees 8.74 eV. The atoms then move, by 3.8 amu^½ Å in mass-weighted distance, and give 2.55 eV to phonons, so the emission peaks at 6.18 eV. Of that relaxation, 0.51 eV is the correction for the cell's size, mostly for the ions' polarisation beyond it. The motion and its forces are only those within the cell. By the forces that set off that motion, the phonons' mean energy is 55 meV, and so the Huang–Rhys factor is 47. That makes the band 0.88 eV wide at half its height in the cold, and 0.99 eV at 300 K. The two states' parabolas cross 3.7 eV up, which is the classical barrier to capture without light. Any error in HSE06's gap passes into these energies.", "At a charge of +2 at least one starting structure didn't settle, or rearranged the whole cell, and is left out. Where La has a partly filled d or f shell, its levels are less sure, since r²SCAN misplaces such a shell.", "A hole traps itself beside it by 1.52 eV, and in the perfect crystal by 1.57 eV, so the defect hardly binds it, and the energy and levels at a charge of +1 aren't counted.", "These numbers aren't settled, and are only for information. With the Fermi level at the valence-band top, the formation energy came out at −1.21 eV at a charge of +1. A localised carrier's energy is from an orbital of the distorted cell without it, and moves with its band edge from r²SCAN to HSE06. Counted from the valence-band top, the runs put the level (+1/0) at 1.52 eV.", "F₂ is taken as no richer than at 1000 K and 1 bar, and all else is at 0 K. With the Fermi level less than 0.32 eV below the conduction-band bottom its energy is below zero, so it would form until it had pushed the Fermi level back.", "By this method, the last electron at a charge of −1 is bound hardly more deeply, if at all, than one that traps itself in the perfect crystal, which gains 1.32 eV with its self-interaction avoided. So it may belong or pass to the host, and that charge may not be stable. An electron that might trap itself beside it wasn't sought. Only the nearest neighbours are listed, so longer bonds may be left out. HSE06 often makes so wide a gap too narrow, by a few tenths of an eV or, in the widest, by over 2 eV, so levels may lie further from one edge or both than is given, and one just inside the true gap may be missed. The edges' error also passes into the formation energies of charged states, and of those with a shallow or localised carrier."]}, "run_times": {"this_property": ["Our DFT code, r²SCAN single point (16 atoms, 48 k-points): 14 s on 4 vCPUs (Intel Xeon).", "Our DFT code, HSE06 single point with band energies (16 atoms, 45 k-points, bands at 8 k-points): 62 s on 16 vCPUs (AMD EPYC).", "Our DFT code, r²SCAN single point with band energies (16 atoms, 108 k-points, bands at 4 k-points): 7 s on 4 vCPUs (AMD EPYC).", "Our DFT code, r²SCAN DFPT Γ-point phonons, permittivity and Born charges with their ground state (16 atoms, 48 k-points, further k-points of its own for the field's response): 24 s on 16 vCPUs (AMD EPYC).", "pydefect, finite-size charge corrections, 36 runs: 1 to 4 s each on 4 vCPUs, summing to 82 s.", "Its runs, timed or not, include those on the perfect crystal, and any on an element, but not those behind its hull of competing phases."]}}